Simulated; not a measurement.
{"what": "Modifying a surface, as before an etch: OH replaced by Cl, on α-quartz SiO₂(10-10) with 7.6 vicinal silanols per nm²", "coverage": "7 exchanges in the cell, which is 5.3 per nm², or 7/5 for each (1×1) cell of the unreconstructed face", "series": "The coverage changes, through 1, 3, 7 and 10 in the cell.", "method": "Plane-wave PAW DFT in our DFT code, with a smooth cutoff centred on 570 eV, a Γ-centred 2×2 mesh, a dipole correction, and Gaussian smearing of 0.02 eV, extrapolated to zero. Slabs and gases were relaxed in r²SCAN+rVV10. RPBE, rev-vdW-DF2 and HSE06 are single points on the r²SCAN+rVV10 structures and lattice, and of those only rev-vdW-DF2 has dispersion. The cell keeps the untreated lattice, so a modified layer can be strained. Energies have no zero-point, thermal or spin–orbit terms, and none is a barrier. Each slab's energy had a search for lower electronic states, spin-polarised ones included (a lighter one in HSE06). Each gas is the lowest of a few shapes, in each functional's own lowest spin, which needn't be the measured ground state.", "starting_surface": "H₂₀O₇₀Si₃₀, over 130.8 Å². The slab was cut from the bulk crystal, with six planes of Si. Its lowest layers are held at the bulk's places, and their cut bonds are capped with OH. Its top was annealed with the learned potential PET-MAD-S 1.6, and r²SCAN+rVV10 then chose among several forms.", "search": "Basin hopping with short anneals, on the learned potentials PET-MAD-XS and PET-MAD-S (1.6), which have no spin, tried 6,454 structures, with the added atoms on the surface, in its bonds and beneath it. The lowest structures with other added elements were also tried here, first on a learned potential. The surface's own atoms could move, but none was added or lost beyond the exchange, which fixes only the net composition. A structure didn't count if a molecule had come off (but for a hydride that hydrogen bonds hold), if two like added atoms had bonded, if one lay among the held atoms, or if it stood over 6 Å above the starting top. DFT calculated 16 of them and relaxed 12, with PET-MAD-S choosing the optimiser's steps. The lowest in this cell needn't be the real surface's form, nor one that it can reach.", "known_errors": "This surface's values haven't been checked against measurements. On elemental metals, r²SCAN+rVV10 overbound 14 measured adatoms by a mean 12% of their bonds (0.41 eV), and RPBE erred by 5%. Against nine measured enthalpies of reactions among main-group gases, the bare electronic energies were off by a mean 2% (0.16 eV) in r²SCAN+rVV10, 8% in RPBE, 5% in rev-vdW-DF2 and 2% in HSE06. Against four of tungsten's fluorides, which also lack spin–orbit coupling, r²SCAN+rVV10 overbound by a mean 7% (0.9 eV). Removal energies haven't been checked against measurements, and aren't etch rates. They can jump by several eV between coverages, with how well the hole heals. Of about 1,600 whose remaining atoms another calculation also reached, a fifth were over 10% lower with the rest in its lowest known form. RPBE's removal energies can be far below the others'. In one test each on Si, TiN and HfO₂, relaxing the slabs in RPBE at its own volume raised them by 1, 5 and 19% (up to 0.65 eV), which closed under a fifth of that difference. A second search, twice as hard and from another seed, ended over 0.05 eV a cell above or below the first in 3 of 78 plain overlayers, and in 33 of 76 rebuilt layers. Those 33 differed by a median 3% of the mean reaction energy (0.04 eV), and four by over 10%. On the same structures and one k-point, VASP differed from our DFT code by a mean 0.7% in both 173 reaction energies (0.01 eV) and 100 removal energies (0.03 eV).", "lowest_structure_in_r²SCAN+rVV10": "The added atoms lie on the surface, and break none of its back bonds.", "reaction_energies_eV (negative is downhill)": [{"reaction": "OH(surface) + HCl(g) → Cl(surface) + H₂O(g)", "mean_from_the_starting_surface": {"r²SCAN+rVV10": 0.43, "RPBE": 0.48, "rev-vdW-DF2": 0.42, "HSE06": 0.49}, "methods_on_its_sign": "they agree", "mean_from_3_to_7_in_the_cell": {"r²SCAN+rVV10": 0.4, "RPBE": 0.46, "rev-vdW-DF2": 0.38, "HSE06": 0.46}}, {"reaction": "OH(surface) + 1/2 Cl₂(g) → Cl(surface) + 1/2 O₂(g) + 1/2 H₂(g)", "mean_from_the_starting_surface": {"r²SCAN+rVV10": 1.95, "RPBE": 1.94, "rev-vdW-DF2": 1.98, "HSE06": 2.13}, "methods_on_its_sign": "they agree"}], "taking_off_an_atom": {"about": "The energy to take one atom of the surface into the gas, alone or with ligands from within 5 Å. PET-MAD-S ranked up to 12 unlike atoms that have enough within that reach, mostly with only their own and the nearest others, and DFT relaxed what the easiest of those left behind. That had no further search, so each value is an upper bound on its reaction's energy in this cell. A lone atom was taken from a modified site. Bonds and moves are net changes, since a like atom can drop into the hole. Only these products were tried.", "from_this_surface": [{"leaves_as": "SiCl₄(g)", "its_unpaired_electrons_in_r²SCAN+rVV10": 0, "energy_eV": {"r²SCAN+rVV10": 7.22, "RPBE": 5.11, "rev-vdW-DF2": 6.68, "HSE06": 6.27}, "methods_on_the_sign": "they agree", "bonds_cut": {"Si–O": 3, "Si–Cl": 3}, "net_bonds_gained_by_the_rest": {"Si–O": 3}, "its_ligands": "It had 1 of its 4 ligands, and took 3 from other atoms.", "atoms_tried": 8, "largest_move_of_the_rest_Å": 1.6}]}, "the_modified_layer": {"about": "All in r²SCAN+rVV10, as means over each group. For the surface's own atoms, two numbers are the values before and after the modification. Bonds are judged by distance. A back bond joins two of the starting surface's atoms, other than H and terminal groups, and counts as broken once it's 25% longer or another atom has gone into it. ICOHP (more negative for a stronger covalent bond, and not a bond energy) and the bond order ICOBI come from our DFT code's own, still provisional projection, and compare only between bonds of the same elements. Bader's charges are left out where their basins are in doubt. Löwdin's depend on the projection, and show only trends.", "added_atoms": [{"atoms": "7 Cl, bonded to 1 Si", "height_over_those_Å": 1.84, "Bader_charge_e": -0.77, "Löwdin_charge_e": -0.21, "Cl–Si": {"length_Å": 2.028, "ICOHP_eV": -8.14, "ICOBI": 0.9}}], "lowest_and_highest_added_atom_over_the_starting_top_Å": [-0.1, 0.51], "mean_distance_to_the_nearest_like_added_atom_Å": {"Cl": 3.43}, "the_surface's_atoms": [{"atoms": "7 Si, bonded to 1 Cl of the added atoms", "rise_Å": -0.15, "Bader_charge_e": [3.35, 3.29], "change_of_Löwdin_charge_e": -0.16, "back_bonds_an_atom": {"before": 3.0, "kept": 3.0}, "kept_back_bonds": {"to": "O", "length_Å": [1.618, 1.613], "ICOHP_eV": [-9.01, -8.87], "ICOBI": [0.75, 0.758]}}], "broken_back_bonds_in_the_cell": 0}, "levels_eV": {"about": "The edges are the highest filled and lowest empty levels on the mesh, from the vacuum over the top face. The whole slab's are often states of its untreated back, so the upper half's take only levels with a third or more of their weight above about the starting slab's middle, and can jump by 1 eV or more as a level crosses that share. They are a thin slab's, which may be surface states, and aren't the bulk's ionisation energy or electron affinity.", "edges": {"r²SCAN+rVV10": {"before": {"whole_slab": [-8.49, -2.05], "upper_half": [-8.49, -2.05]}, "after": {"whole_slab": [-8.18, -2.15], "upper_half": [-8.18, -1.41]}}, "HSE06": {"before": {"whole_slab": [-9.4, -1.85], "upper_half": [-9.4, -1.43]}, "after": {"whole_slab": [-8.86, -1.98], "upper_half": [-8.86, -1.26]}}}, "rise_of_the_vacuum_level_over_the_held_atoms'_potential": {"r²SCAN+rVV10": 0.17, "RPBE": 0.19, "rev-vdW-DF2": 0.13, "HSE06": 0.16}}, "other_structures": {"others_that_r²SCAN+rVV10_relaxed_to_within_0.01_to_0.2_eV_a_cell": 6, "some_with_other_sites_or_bonds (which needn't be the next lowest)": [{"r²SCAN+rVV10_energy_above_this_one_eV_a_cell": 0.45, "added_atoms": "7 Cl bonded to 1 Si. Broken bonds of the surface's own: 1."}]}, "structure": {"about": "Relaxed in r²SCAN+rVV10, in Cartesian Å, and without its 65 deepest atoms.", "cell": [[11.121, 0.0, 0.0], [0.937, 11.766, 0.0], [0.0, 0.0, 29.0]], "added": ["Cl 4.19 10.39 11.53", "Cl 1.60 5.66 11.52", "Cl 5.77 3.51 11.45", "Cl 9.96 1.10 11.45", "Cl 8.25 8.16 11.44", "Cl 11.76 8.68 10.93", "Cl 2.31 1.67 10.92"], "others": ["H 9.53 3.12 10.79", "H 5.19 5.49 10.76", "H 7.77 10.15 10.74", "O 7.60 11.08 10.54", "O 9.27 4.01 10.53", "O 4.98 6.40 10.51", "O 7.15 1.65 9.62", "O 9.72 6.36 9.62", "Si 4.38 9.85 9.59", "Si 1.77 5.18 9.57", "Si 6.03 2.79 9.56", "O 1.24 11.15 9.55", "Si 8.57 7.47 9.54", "Si 10.24 0.46 9.54", "O 5.51 8.72 9.54", "O 2.96 4.10 9.47", "Si 9.90 4.79 9.28", "Si 1.39 9.57 9.28", "Si 7.28 0.08 9.27", "Si 3.06 2.51 9.25", "Si 5.62 7.14 9.24", "O 2.96 9.26 9.06", "O 0.37 4.54 9.04", "O 4.62 2.17 9.04", "O 9.80 11.57 9.01", "O 7.20 6.84 8.98", "O 4.86 11.05 8.61", "O 2.24 6.39 8.59", "O 9.09 8.67 8.59", "O 6.53 3.97 8.59", "O 10.74 1.66 8.58", "O 11.66 9.16 7.97", "O 2.20 2.08 7.96", "O 9.10 4.48 7.91", "O 7.40 11.55 7.91", "O 4.80 6.82 7.88", "Si 10.21 8.70 7.41", "Si 0.74 1.65 7.40", "Si 5.95 11.07 7.40", "Si 7.64 4.00 7.39", "Si 3.33 6.36 7.39"]}, "run_times": ["r²SCAN+rVV10 relaxation of the starting surface in our DFT code, with other functionals' single points (120 atoms): 678 s on 16 vCPUs (Intel Xeon).", "r²SCAN+rVV10 relaxations of a gas in our DFT code, with other functionals' single points, 6 runs (2 to 5 atoms): 29 to 800 s each on 8 vCPUs (AMD EPYC).", "r²SCAN+rVV10 relaxations with the treatment undone, in our DFT code (120 atoms): 878 s on 16 vCPUs (AMD EPYC 9755).", "HSE06 single points in our DFT code, from r²SCAN+rVV10's states, 2 runs (113 to 120 atoms): 42 to 52 s each on one H100.", "basin hopping on the learned potentials PET-MAD-XS and PET-MAD-S (1.6), 2 runs (113 atoms): 1,668 to 2,214 s each on 16 vCPUs (AMD EPYC, Intel Xeon).", "r²SCAN+rVV10 relaxations of a coverage's candidates in our DFT code, with other functionals' single points (113 atoms): 2,411 s on 16 vCPUs (AMD EPYC 9755).", "relaxations with a learned potential, and not DFT (113 atoms): 1 s on one shared H100.", "r²SCAN+rVV10 relaxations of the surfaces that products leave behind, in our DFT code, with other functionals' single points (108 atoms): 990 s on 16 vCPUs (AMD EPYC 9755)."]}